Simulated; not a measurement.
{"formula": "ZrTe3O8", "space_group": "Ia-3", "property": "electric field gradients and quadrupole couplings", "method": {"name": "r²SCAN", "program": "dft", "known_error": "In our tests on 74 crystals, 83 quadrupole couplings of various elements lay typically 10% from the measured ones, and within 25% four times in five, though small ones can be far off."}, "notes": ["The gradients are for atoms at rest. Vzz is the tensor's principal value of largest size. A coupling is the size of eQVzz/h, for the isotope's tabulated quadrupole moment Q (Stone, IAEA, INDC(NDS)-0833, 2021). A site's number counts its element's sites in the structure's order.", "Spin–orbit coupling is left out, which can move the gradients at and beside Te. In our tests it moved some heavy elements' by next to nothing, and Bi's in Bi₂Se₃ by over half.", "The remaining notes are on the crystal's structure and ground state.", "The gap in r²SCAN is typically 20 to 30% too narrow, by our tests.", "With spin–orbit coupling a gap in r²SCAN is usually too narrow, so it needn't be nearer the real one than the gap without."], "caution": "The crystal's structure or ground state is in some doubt; see the notes after the results.", "values": {"sites": {"Zr": {"Vzz_1e21_V_per_m2": -0.194, "asymmetry": 0.0, "isotope": "91Zr", "quadrupole_coupling_size_MHz": 0.825, "highest_NQR_line_MHz": 0.248}, "Te": {"Vzz_1e21_V_per_m2": -51.0, "asymmetry": 0.54}, "O1": {"Vzz_1e21_V_per_m2": -10.2, "asymmetry": 0.0, "Vzz_axis": "along ⟨111⟩", "isotope": "17O", "quadrupole_coupling_size_MHz": 6.32, "highest_NQR_line_MHz": 1.89}, "O2": {"Vzz_1e21_V_per_m2": 10.6, "asymmetry": 0.17, "Vzz_axis": "towards a neighbouring Te", "isotope": "17O", "quadrupole_coupling_size_MHz": 6.58, "highest_NQR_line_MHz": 1.96}}}, "structure": {"cell": {"a": 11.391}, "sites": [["Zr", "8a", 0, 0, 0], ["Te", "24d", 0.203, 0, 0.25], ["O", "16c", 0.1667, 0.1667, 0.1667], ["O", "48e", 0.0637, 0.1394, 0.5996]], "relaxed_in": "r²SCAN", "starting_structure": "a measured one from the Crystallography Open Database"}, "ground_state": {"method": "r²SCAN", "program": "dft", "energy_above_hull_meV_per_atom": 0, "magnetic_order": "none"}, "notes_on_the_results": {"notes": ["By Löwdin's projections, O1's p orbital along the axis of Vzz holds 1.88 electrons, and the two across it 1.58 each on average; O2's p orbital along the axis of Vzz holds 1.48 electrons, and the two across it 1.79 each on average. These counts move charge from anions to cations, so they compare only between sites with like neighbours, and to about 0.03 electron. In our tests such counts followed large changes of a gradient, but not always those of about 10%.", "The remaining notes are on the crystal's structure and ground state.", "The ground state's band edges weren't searched for again with spin–orbit coupling, so its gap with that may be too wide."]}, "run_times": {"this_property": ["r²SCAN single point with electric field gradients (48 atoms, 4×4×4 k-mesh): 47 s on 16 vCPUs (Intel Xeon).", "r²SCAN single point (48 atoms, 4×4×4 k-mesh): 32 s on 16 vCPUs (Intel Xeon).", "Together these used 21 vCPU-minutes."]}}